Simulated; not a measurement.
{"title": "On fluorinated bixbyite In₂O₃(111), with 3.4 F per nm², one In atom takes 3 C₂H₅ in exchange for the surface's halide", "sort": "ligand exchange", "process": "A model of a step in thermal atomic layer etching. Materials and reagents are varied systematically, so this pair needn't be a known or workable etch.", "surface": "fluorinated bixbyite In₂O₃(111), with 3.4 F per nm². The reacting atom is one of the top In atoms, chosen for its bonds to F. It starts with 3 O and 3 F as neighbours, of which no F is terminal.", "notation": "Each energy is that of its equation's right side less the left, so it's negative where energy is released. What isn't in square brackets is a gas.", "series": [{"series": "On fluorides and fluorinated surfaces, a metal atom takes 3 C₂H₅ in exchange for the surface's halide", "what_changes": "the surface", "here": "fluorinated bixbyite In₂O₃(111), with 3.4 F per nm²"}, {"series": "On fluorinated bixbyite In₂O₃(111), with 3.4 F per nm², one In atom takes 3 of an anionic ligand in exchange for the surface's halide", "what_changes": "the ligand", "here": "C₂H₅"}, {"series": "On fluorinated bixbyite In₂O₃(111), with 3.4 F per nm², one In atom takes one C₂H₅ after another", "what_changes": "their number", "here": 3}, {"series": "On fluorides and fluorinated surfaces, a metal atom takes as many C₂H₅ as its valence", "what_changes": "the surface", "here": "fluorinated bixbyite In₂O₃(111), with 3.4 F per nm²"}], "method": {"slab": "The slab was cut from the bulk crystal, with 3 trilayers, of which the lowest is held. Some of the top layer's O were each exchanged for two F, at places that were sought with the learned potential PET-MAD and ranked in r²SCAN+rVV10. Its back has the same ending, which is held too. For this record DFT relaxed all but the 43 held atoms of the slab's 126 (In₄₈O₆₆F₁₂), in a periodic cell of 14.32 by 14.32 Å at 120° (1.78 nm²) that is 27.5 Å high.", "dft": "Plane-wave PAW DFT in our DFT code, with a cutoff of 570 eV (around which the plane waves fade out), a 2×2 mesh of k-points shifted from Γ by 0.5 and 0.5 of a step, Gaussian smearing of 0.02 eV and a dipole correction. Each gas is one molecule in a box, at the same cutoff. Structures were converged on r²SCAN+rVV10's own forces, to 0.03 eV/Å unless a doubt says otherwise, by our optimiser, in which a learned potential only chooses the next point. Each energy is then a single point with a search for lower electronic states, magnetic ones included. The values in HSE06-D3(BJ), rev-vdW-DF2, RPBE and ωB97M-V are such single points on r²SCAN+rVV10's structures, and not those methods' own minima or saddles. RPBE has no dispersion term, so can put a state that dispersion binds, as it does a large adsorbed molecule, far too high.", "search": "Each changed surface was searched with the potential PET-MAD-S 1.6, learned from r²SCAN without spin, with D3(BJ) added, in 432 to 624 relaxations from random starts, short hot dynamics, ligands placed anew and hops of anions. Only forms in which every ligand is whole and bonded to the reacting atom, and no other metal atom has moved by over 1.6 Å, were counted. Those counts include a deeper search, from new starts and with more moves of anions, for the surface with 2 C₂H₅ on its In atom and 2 F fewer, the surface with 3 C₂H₅ on its In atom and 3 F fewer and the surface without its In atom and 3 F. The vacancy was also searched without the limit on moves, which gained 0.1 eV at most. More starts were then made from these states' forms and their relatives' (with other ligands, or more or fewer, on this slab or a like one), and most were first relaxed and ranked with a second learned potential. Such a start led DFT to the given form of [the surface with 2 C₂H₅ on its In atom and 2 F fewer] and [the surface with 3 C₂H₅ on its In atom and 3 F fewer]. This record's counts and times leave out that ranking, and the starts that weren't kept. Molecules' shapes and spins were searched with the learned potential OrbMol-v2. DFT relaxed the lowest one or few of each, and its own lowest is given. A lower form may exist."}, "known_errors": ["This sort missed our check against the temperatures at which chlorosilanes and TiCl₄ begin to etch fluoride powders, which tests only an order. Over 17 cases, the energy of an atom's whole removal from one flat face in r²SCAN+rVV10 put 28 of 38 like pairs (74%) in the measured order, where the mark was 75% and chance gives 50%. Those cases rest on seven slabs, and no other ligand or sort of surface was tested.", "A search with twice the effort and another seed led DFT to a form of one of the changed surfaces over 0.1 eV lower in 11 of 46 repeated cases (by up to 1.33 eV). Those repeats were made without any deeper search. On halides, slabs with 1.5 to 2.1 times the atoms changed 12 cases' energies by 0.076 eV on average (2.1% of their mean size), and by at most 0.22. VASP, on the same structures and where it found the same total moments, changed 26 cases' energies by 0.035 eV on average (1.3% of their mean size), and by at most 0.18. A finer k-mesh changed 24 cases' energies by 0.007 eV on average (0.2% of their mean size), and by at most 0.08.", "With two or more ligands on the atom, one search alone can miss a far lower form. ", "Molecules and crystals passed our check of the changes between like cases, against measured or tabulated enthalpies, which include the vibrations that these energies lack. r²SCAN+rVV10's mean errors, with their shares of the enthalpies' mean size, were 0.17 eV (5%) for 19 sublimations of halides, 0.10 eV (9%) for 13 gaseous dimers and adducts, 0.31 eV (33%) for 9 gas reactions that each exchange two to four F for Cl (half of it from InF₃ alone) and 0.33 eV (35%) for 4 reactions that form gaseous acetylacetonates. In the first two groups its values mostly lie above the enthalpies. On r²SCAN+rVV10's structures the four shares were 4, 8, 50 and 52% in HSE06-D3(BJ); 11, 10, 39 and 46% in rev-vdW-DF2; 43, 42, 41 and 53% in RPBE; 4, 5, 35 and 24% in ωB97M-V.", "Energies are electronic ones, extrapolated to no smearing, with no zero-point, thermal or entropy terms and no spin–orbit coupling. They hold for this slab and coverage, and the slab's size wasn't varied for this case.", "These are differences between minima. No barrier was calculated, nor any decomposition of the ligands, and each gas is the one written molecule, though some would condense or form larger ones."], "values": [{"quantity": "energy to take up the last ligand from its acid", "definition": "[the surface with 2 C₂H₅ on its In atom and 2 F fewer] + C₂H₆ → [the surface with 3 C₂H₅ on its In atom and 3 F fewer] + HF", "eV": {"r²SCAN+rVV10": 2.38, "HSE06-D3(BJ)": 2.16, "rev-vdW-DF2": 2.29, "RPBE": 2.54}, "agreement": "The 3 methods with dispersion agree on the sign, and span 0.22 eV, or 9% of r²SCAN+rVV10's value. RPBE, without dispersion, has the same sign as r²SCAN+rVV10."}, {"quantity": "energy for the atom to leave with its ligands", "definition": "[the surface with 3 C₂H₅ on its In atom and 3 F fewer] → [the surface without its In atom and 3 F] + In(C₂H₅)₃", "eV": {"r²SCAN+rVV10": 1.82, "HSE06-D3(BJ)": 1.86, "rev-vdW-DF2": 1.33, "RPBE": -0.17}, "agreement": "The 3 methods with dispersion agree on the sign, and span 0.53 eV, or 29% of r²SCAN+rVV10's value. RPBE, without dispersion, has the opposite sign to r²SCAN+rVV10."}, {"quantity": "energy for the atom to leave as its plain halide", "definition": "[the starting surface] → [the surface without its In atom and 3 F] + InF₃", "eV": {"r²SCAN+rVV10": 6.65, "HSE06-D3(BJ)": 6.17, "rev-vdW-DF2": 5.54, "RPBE": 3.88, "ωB97M-V": 6.68}, "agreement": "The 4 methods with dispersion agree on the sign, and span 1.14 eV, or 17% of r²SCAN+rVV10's value. RPBE, without dispersion, has the same sign as r²SCAN+rVV10."}, {"quantity": "energy of the whole removal from this site", "definition": "[the starting surface] + 3 C₂H₆ → [the surface without its In atom and 3 F] + In(C₂H₅)₃ + 3 HF", "eV": {"r²SCAN+rVV10": 9.6, "HSE06-D3(BJ)": 8.71, "rev-vdW-DF2": 8.26, "RPBE": 6.82, "ωB97M-V": 9.38}, "agreement": "The 4 methods with dispersion agree on the sign, and span 1.34 eV, or 14% of r²SCAN+rVV10's value. RPBE, without dispersion, has the same sign as r²SCAN+rVV10."}, {"quantity": "dimerisation energy of the product", "definition": "2 In(C₂H₅)₃ → (In(C₂H₅)₃)₂", "eV": {"r²SCAN+rVV10": -0.62, "HSE06-D3(BJ)": -0.47, "rev-vdW-DF2": -0.4, "RPBE": 0.48, "ωB97M-V": -0.53}, "agreement": "The 4 methods with dispersion agree on the sign, and span 0.22 eV, or 35% of r²SCAN+rVV10's value. RPBE, without dispersion, has the opposite sign to r²SCAN+rVV10."}, {"quantity": "energy to take up the last ligand from another reagent", "definition": "[the surface with 2 C₂H₅ on its In atom and 2 F fewer] + Zn(C₂H₅)₂ → [the surface with 3 C₂H₅ on its In atom and 3 F fewer] + ZnF(C₂H₅)", "eV": {"r²SCAN+rVV10": 1.06, "HSE06-D3(BJ)": 0.94, "rev-vdW-DF2": 1.03, "RPBE": 1.26}, "agreement": "The 3 methods with dispersion agree on the sign, and span 0.12 eV, or 11% of r²SCAN+rVV10's value. RPBE, without dispersion, has the same sign as r²SCAN+rVV10."}, {"quantity": "energy of the whole removal from this site by that reagent", "definition": "[the starting surface] + 3 Zn(C₂H₅)₂ → [the surface without its In atom and 3 F] + In(C₂H₅)₃ + 3 ZnF(C₂H₅)", "eV": {"r²SCAN+rVV10": 5.64, "HSE06-D3(BJ)": 5.05, "rev-vdW-DF2": 4.46, "RPBE": 2.98, "ωB97M-V": 5.59}, "agreement": "The 4 methods with dispersion agree on the sign, and span 1.18 eV, or 21% of r²SCAN+rVV10's value. RPBE, without dispersion, has the same sign as r²SCAN+rVV10."}], "notes": ["In the search for the surface with 2 C₂H₅ on its In atom and 2 F fewer, the learned potential met a form 3.35 eV below the given one, in which a ligand broke up or bonded to another atom than a metal's, and which DFT didn't calculate (DFT met a form 0.64 eV lower in which a ligand was no longer bonded to the reacting atom). That form was passed over, so the state may be metastable.", "With 2 C₂H₅, the In atom has moved 6.3 Å from its site, and is already partly removed.", "In the search for the surface with 3 C₂H₅ on its In atom and 3 F fewer, the learned potential met a form 2.85 eV below the given one, in which a ligand broke up or bonded to another atom than a metal's, and which DFT didn't calculate (DFT met a form 0.35 eV lower in which a ligand was no longer bonded to the reacting atom). That form was passed over, so the state may be metastable.", "With 3 C₂H₅, the In atom has moved 6.5 Å from its site, and is already partly removed."], "states": {"about": "All of these are r²SCAN+rVV10's, unless a key names another method. An atom's number is its place in the cell, and a bonded neighbour is any atom within about 1.3 times the sum of the covalent radii. A slab's gap and edges are those of the whole thin slab at its k-points, surface states and underside included, so they aren't the material's own. Those points omit Γ, so they can overstate even the slab's gap, and serve only to compare states. Where a molecule has no bound empty level, its LUMO is a state of its box. The dipole is the whole cell's, and is positive where its positive end is on top. Numbers differ from state to state. Positions are those of the reacting atom, its ligands and their bonded neighbours, or of the atoms around a vacancy, with the vacuum along +z.", "each": [{"state": "the starting surface", "formula": "In₄₈O₆₆F₁₂", "bonded_neighbours_Å": {"In102": "O85 2.11, O86 2.11, O84 2.11, F122 2.22, F123 2.22, F121 2.22"}, "bonds_that_tie_it_to_the_surface_Å": {"In102": [2.11, 2.11, 2.11, 2.22, 2.22, 2.22]}, "bader_charges_e": {"In102": 2.03}, "gap_eV": {"r²SCAN+rVV10": 1.99, "HSE06-D3(BJ)": 2.96}, "band_edges_from_the_vacuum_eV": {"r²SCAN+rVV10": {"highest_filled": -7.25, "lowest_empty": -5.26}, "HSE06-D3(BJ)": {"highest_filled": -7.94, "lowest_empty": -4.98}}, "dipole_e_Å": 0.04, "positions_Å": "O84 15.99 0.97 12.30; O85 14.33 -1.93 12.30; O86 12.65 0.96 12.30; In102 14.32 0.00 13.16; F121 14.38 1.89 14.32; F122 12.66 -0.89 14.32; F123 15.92 -0.99 14.32"}, {"state": "the surface with 2 C₂H₅ on its In atom and 2 F fewer", "formula": "In₄₈C₄H₁₀O₆₆F₁₀", "other_starts_relaxed_by_dft_lie_higher_by_eV": [0.18, 0.3, 0.35, 0.4, 0.54], "bonded_neighbours_Å": {"In102": "C125 2.15, C132 2.19, F124 2.18, O112 2.21"}, "bonds_that_tie_it_to_the_surface_Å": {"In102": [2.18, 2.21]}, "ligands'_bonds_to_metal_atoms_Å": ["C₂H₅: C125–In102 2.15", "C₂H₅: C132–In102 2.19"], "rise_from_its_starting_place_Å": 2.83, "bader_charges_e": {"In102": 1.41, "C125": -0.31, "C132": -0.33, "sum over the ligands": -0.67}, "gap_eV": {"r²SCAN+rVV10": 1.75, "HSE06-D3(BJ)": 2.56}, "dipole_e_Å": 0.71}, {"state": "the surface with 3 C₂H₅ on its In atom and 3 F fewer", "formula": "In₄₈C₆H₁₅O₆₆F₉", "other_starts_relaxed_by_dft_lie_higher_by_eV": [0.25, 0.33, 0.36, 0.36, 0.54], "bonded_neighbours_Å": {"In102": "C124 2.17, C138 2.24, C131 2.26, O112 2.26"}, "bonds_that_tie_it_to_the_surface_Å": {"In102": [2.26]}, "ligands'_bonds_to_metal_atoms_Å": ["C₂H₅: C124–In102 2.17", "C₂H₅: C131–In102 2.26", "C₂H₅: C138–In102 2.24"], "rise_from_its_starting_place_Å": 2.76, "bader_charges_e": {"In102": 1.29, "C124": -0.32, "C131": -0.38, "C138": -0.38, "sum over the ligands": -1.29}, "gap_eV": {"r²SCAN+rVV10": 1.17, "HSE06-D3(BJ)": 1.94}, "band_edges_from_the_vacuum_eV": {"r²SCAN+rVV10": {"highest_filled": -5.83, "lowest_empty": -4.66}, "HSE06-D3(BJ)": {"highest_filled": -6.33, "lowest_empty": -4.39}}, "dipole_e_Å": 0.62, "positions_Å": "In102 12.58 5.57 15.92; O112 12.36 4.96 13.76; C124 12.38 3.80 17.15; C125 10.93 3.37 17.34; H126 12.97 3.01 16.67; H127 12.86 3.99 18.12; H128 10.85 2.47 17.96; H129 10.32 4.15 17.81; H130 10.47 3.13 16.37; C131 14.62 6.54 15.72; C132 15.84 5.63 15.75; H133 14.56 7.08 16.68; H134 14.76 7.37 15.00; H135 16.79 6.18 15.86; H136 15.79 4.91 16.57; H137 15.93 5.02 14.84; C138 10.95 7.11 15.89; C139 10.85 7.71 17.31; H140 9.97 6.66 15.65; H141 11.14 7.92 15.18; H142 10.63 6.94 18.05; H143 11.78 8.19 17.60; H144 10.06 8.46 17.38"}, {"state": "C₂H₆", "formula": "C₂H₆", "bonded_neighbours_Å": {"H1": "C2 1.09"}, "bader_charges_e": {"H1": -0.02, "C2": 0.06}}, {"state": "HF", "formula": "HF", "bonded_neighbours_Å": {"H1": "F2 0.92"}, "bader_charges_e": {"H1": 0.72, "F2": -0.72}}, {"state": "the surface without its In atom and 3 F", "formula": "In₄₇O₆₆F₉", "other_starts_relaxed_by_dft_lie_higher_by_eV": [0.38, 0.4, 0.47], "bonded_neighbours_Å": {"O86": "In110 2.06, In61 2.08, In100 2.13", "O85": "In109 2.06, In59 2.08, In101 2.13", "O84": "In108 2.06, In60 2.08, In99 2.13", "F120": "In110 2.12, In101 2.21", "F121": "In109 2.12, In99 2.21", "In110": "O86 2.06, O92 2.15, O89 2.15, O117 2.16, F120 2.12", "In109": "O85 2.06, O91 2.15, O88 2.15, O119 2.16, F121 2.12", "In108": "O84 2.06, O90 2.15, O87 2.15, O118 2.16, F122 2.12"}, "gap_eV": {"r²SCAN+rVV10": 1.71, "HSE06-D3(BJ)": 2.71}, "dipole_e_Å": 0.43, "positions_Å": "O84 16.06 0.93 12.23; O85 14.26 -1.97 12.23; O86 12.65 1.04 12.23; In108 16.14 2.71 13.27; In109 15.75 -2.93 13.27; In110 11.07 0.22 13.27; F120 12.13 -1.15 14.48; F121 16.41 -1.32 14.48"}, {"state": "In(C₂H₅)₃", "formula": "InC₆H₁₅", "bonded_neighbours_Å": {"In1": "C16 2.18, C2 2.19, C9 2.19"}, "bader_charges_e": {"In1": 1.18, "C2": -0.32, "C9": -0.32, "C16": -0.32}, "homo_lumo_gap_eV": {"r²SCAN+rVV10": 4.12, "HSE06-D3(BJ)": 4.77}, "positions_Å": "In1 9.25 8.85 10.11; C2 9.53 10.09 11.88; C3 10.57 11.20 11.71; H4 9.80 9.43 12.71; H5 8.56 10.51 12.15; H6 10.30 11.89 10.91; H7 11.56 10.80 11.46; H8 10.69 11.80 12.62; C9 10.43 9.24 8.31; C10 10.14 8.30 7.14; H11 10.27 10.28 8.03; H12 11.49 9.17 8.60; H13 9.09 8.38 6.82; H14 10.76 8.53 6.27; H15 10.31 7.26 7.40; C16 7.79 7.22 10.14; C17 7.17 6.96 11.50; H18 8.29 6.32 9.75; H19 7.02 7.46 9.40; H20 6.65 7.84 11.89; H21 7.92 6.69 12.25; H22 6.44 6.14 11.48"}, {"state": "InF₃", "formula": "InF₃", "bonded_neighbours_Å": {"In1": "F4 1.92, F3 1.92, F2 1.92"}, "bader_charges_e": {"In1": 2.05, "F4": -0.68}}, {"state": "(In(C₂H₅)₃)₂", "formula": "In₂C₁₂H₃₀", "other_starts_relaxed_by_dft_lie_higher_by_eV": [0.03], "bonded_neighbours_Å": {"In1": "C2 2.18, C16 2.18, C9 2.33, C31 2.62", "In23": "C38 2.18, C24 2.19, C31 2.34, C9 2.62"}, "bader_charges_e": {"In1": 1.19, "In23": 1.18, "C38": -0.31}}, {"state": "Zn(C₂H₅)₂", "formula": "ZnC₄H₁₀", "bonded_neighbours_Å": {"Zn1": "C2 1.93, C9 1.93"}, "bader_charges_e": {"Zn1": 0.78, "C9": -0.31}}, {"state": "ZnF(C₂H₅)", "formula": "ZnC₂H₅F", "bonded_neighbours_Å": {"Zn1": "F2 1.74, C3 1.90"}, "bader_charges_e": {"Zn1": 0.99, "F2": -0.72, "C3": -0.27}}]}, "run_times": ["r²SCAN+rVV10 relaxation in our DFT code, with the learned potential PET-MAD choosing the steps, 25 runs (122 to 144 atoms): 87 to 2,629 s each on 16 vCPUs (AMD EPYC, AMD EPYC 9755, Intel Xeon).", "r²SCAN+rVV10 single point in our DFT code, with a search for lower electronic states, 25 runs (122 to 144 atoms): 194 to 1,365 s each on 16 vCPUs (AMD EPYC, AMD EPYC 9755, Intel Xeon).", "search for low forms with the learned potential PET-MAD and D3(BJ), 9 runs (122 to 144 atoms): 951 to 4,412 s each on 16 vCPUs (AMD EPYC, Intel Xeon).", "search for low forms with the learned potential PET-MAD and D3(BJ) (126 atoms): 1,986 s on 32 vCPUs (AMD EPYC).", "rev-vdW-DF2 single point in our DFT code, with a search for lower electronic states, 5 runs (122 to 144 atoms): 163 to 736 s each on 16 vCPUs (AMD EPYC, AMD EPYC 9755).", "RPBE single point in our DFT code, with a search for lower electronic states, 5 runs (122 to 144 atoms): 143 to 616 s each on 16 vCPUs (AMD EPYC, AMD EPYC 9755).", "HSE06-D3(BJ) single point in our DFT code, with a search for lower electronic states, 2 runs (122 to 126 atoms): 30 to 31 s each on one H200.", "ωB97M-V single point in our DFT code, with a search for lower electronic states, 2 runs (122 to 126 atoms): 99 to 112 s each on one H200.", "HSE06-D3(BJ) single point in our DFT code, with a search for lower electronic states, 3 runs (122 to 144 atoms): 34 to 41 s each on one H100.", "ωB97M-V single point in our DFT code, with a search for lower electronic states, 2 runs (122 to 138 atoms): 114 to 129 s each on one H100.", "search for a molecule's low forms with the learned potential OrbMol-v2, 7 runs (2 to 43 atoms): 11 to 479 s each on 8 vCPUs (AMD EPYC, Intel Xeon).", "r²SCAN+rVV10 relaxation of a molecule in our DFT code, with the learned potential OrbMol-v2 choosing the steps, 8 runs (2 to 44 atoms): 12 to 526 s each on 16 vCPUs (AMD EPYC, Intel Xeon).", "r²SCAN+rVV10 single point of a molecule in our DFT code, with a search for lower electronic states, 5 runs (2 to 15 atoms): 32 to 51 s each on 8 vCPUs (AMD EPYC).", "rev-vdW-DF2 single point of a molecule in our DFT code, with a search for lower electronic states, 5 runs (2 to 15 atoms): 18 to 36 s each on 8 vCPUs (AMD EPYC).", "RPBE single point of a molecule in our DFT code, with a search for lower electronic states, 5 runs (2 to 15 atoms): 9 to 18 s each on 8 vCPUs (AMD EPYC).", "HSE06-D3(BJ) single point of a molecule in our DFT code, with a search for lower electronic states, 3 runs (2 to 8 atoms): 19 to 24 s each on 8 vCPUs (AMD EPYC).", "ωB97M-V single point of a molecule in our DFT code, with a search for lower electronic states, 3 runs (2 to 8 atoms): 58 to 66 s each on 8 vCPUs (AMD EPYC).", "r²SCAN+rVV10 single point of a molecule in our DFT code, with a search for lower electronic states, 3 runs (22 to 44 atoms): 49 to 151 s each on 16 vCPUs (AMD EPYC, Intel Xeon).", "rev-vdW-DF2 single point of a molecule in our DFT code, with a search for lower electronic states, 2 runs (22 to 44 atoms): 34 to 68 s each on 16 vCPUs (Intel Xeon).", "RPBE single point of a molecule in our DFT code, with a search for lower electronic states, 2 runs (22 to 44 atoms): 21 to 35 s each on 16 vCPUs (AMD EPYC, Intel Xeon).", "HSE06-D3(BJ) single point of a molecule in our DFT code, with a search for lower electronic states, 2 runs (22 to 44 atoms): 99 to 487 s each on 16 vCPUs (AMD EPYC 9755, Intel Xeon).", "ωB97M-V single point of a molecule in our DFT code, with a search for lower electronic states (22 atoms): 282 s on 16 vCPUs (AMD EPYC 9755).", "a run of our DFT code that needed more memory (44 atoms): 348 s on 16 vCPUs (AMD EPYC 9755).", "ωB97M-V single point of a molecule in our DFT code, with a search for lower electronic states (44 atoms): 554 s on 32 vCPUs (AMD EPYC 9755).", "HSE06-D3(BJ) single point of a molecule in our DFT code, with a search for lower electronic states, 2 runs (9 to 15 atoms): 10 to 13 s each on one H200.", "ωB97M-V single point of a molecule in our DFT code, with a search for lower electronic states, 2 runs (9 to 15 atoms): 15 to 20 s each on one H200."]}